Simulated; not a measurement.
{"formula": "Ru2ZrSn", "space_group": "P4/mmm", "property": "Mössbauer parameters", "of": {"nucleus": "99Ru"}, "method": {"name": "r²SCAN", "program": "dft", "known_error": "In our tests its isomer shifts missed 11 measured ones by 0.06 mm/s on average, of a range of 1.9."}, "notes": ["The parameters are for atoms at rest. Velocities are for the γ ray of 89.4 keV. The coupling is eQVzz, for the excited level's tabulated quadrupole moment Q of +231 mb (Stone, IAEA, INDC(NDS)-0833, 2021).", "The isomer shift is against Ru metal, from the density at the nucleus by a straight line that is fitted to the measured shifts of 11 sites. Four of those are complex ions, which we calculated in salts of our own choice. We haven't compared this nucleus's calculated couplings with measured ones.", "Spin–orbit coupling is left out, which can move the gradients at and beside Sn. In our tests it moved some heavy elements' by next to nothing, and Bi's in Bi₂Se₃ by over half."], "values": {"sites": {"Ru": {"isomer_shift_mm_per_s": -0.52, "quadrupole_coupling_mm_per_s": -0.26, "Vzz_1e21_V_per_m2": -3.35, "asymmetry": 0.67, "Vzz_axis": "at right angles to c"}}}, "structure": {"cell": {"a": 4.481, "c": 3.317}, "sites": [["Ru", "2e", 0, 0.5, 0.5], ["Zr", "1a", 0, 0, 0], ["Sn", "1c", 0.5, 0.5, 0]], "relaxed_in": "r²SCAN", "starting_structure": "a calculated one from the Open Quantum Materials Database"}, "ground_state": {"method": "r²SCAN", "program": "dft", "energy_above_hull_meV_per_atom": 73, "magnetic_order": "none"}, "notes_on_the_results": {"notes": ["By Löwdin's projections, Ru's d orbitals hold 7.56 electrons, and dxy + dx²−y² − (dxz + dyz)/2 − dz² is −0.02, with z along the axis of Vzz. These counts move charge from anions to cations, so they compare only between sites with like neighbours, and to about 0.03 electron. A positive imbalance makes Vzz more positive, but uneven p orbitals, which aren't counted, often outweigh it.", "The remaining notes are on the crystal's structure and ground state.", "The crystal lies 73 meV per atom above another structure of this formula, one from the Materials Project in space group Fm-3m."]}, "run_times": {"this_property": ["r²SCAN single point with electric field gradients (4 atoms, 14,904 k-points): 13 s on 16 vCPUs (AMD EPYC).", "r²SCAN single point with electric field gradients (4 atoms, 5,508 k-points): 16 s on 4 vCPUs (AMD EPYC).", "r²SCAN single point (4 atoms, 3,146 k-points): 20 s on 4 vCPUs (AMD EPYC).", "Together these used 5.9 vCPU-minutes."]}}